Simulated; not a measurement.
{"formula": "MnSnO(PO4)", "space_group": "P-1", "property": "magnetic ordering temperature, exchange couplings and magnons", "method": {"name": "r²SCAN+U (U = 1.7 eV on Mn) fit to collinear orders' energies, with a classical Monte Carlo", "program": "The DFT code and UppASD 6.0.2", "known_error": "On oxides and fluorides with a U it was mostly too low, and came within a quarter of the measured ordering temperature for 7 of 9 in our first test but only 1 of 11 in a second, where it gave 0.1 to 2 times the measured one, and it was far too high for a ferromagnetic iodide."}, "notes": ["The couplings are from the energies of collinear orders, with the relaxed crystal held. 23 runs were made, in cells of up to 32 atoms. The k-meshes have 30 to 60 points.", "The Curie–Weiss temperature is much rougher than an ordering temperature, and can have the wrong sign where couplings compete.", "A coupling's neighbours are the number of such pairs that an atom of its first site has, on average.", "With the same couplings, quantum spins S would have mean-field and Curie–Weiss temperatures (S + 1)/S times as large as these classical ones.", "With a U the couplings and magnons may still be too strong. Classical spins order too low, which can hide that in the temperature.", "The values leave out spin–orbit coupling.", "The remaining notes are on the crystal's structure and ground state.", "In our tests on oxides of divalent Mn or Ni, the gap in r²SCAN with a U was mostly too narrow, by up to 1.8 eV.", "r²SCAN+U can choose the wrong magnetic order, or give one to a crystal that really has none."], "caution": "Some of these results are doubtful; see the notes after them.", "structure": {"cell": {"a": 5.248, "b": 6.229, "c": 6.494, "alpha": 104.55, "beta": 110.14, "gamma": 97.89}, "sites": [["Mn", "2i", 0.1648, 0.1134, 0.2923], ["Sn", "2i", 0.4167, 0.7231, 0.9727], ["P", "2i", 0.1729, 0.6658, 0.3869], ["O", "2i", 0.0451, 0.4196, 0.2131], ["O", "2i", 0.0601, 0.2295, 0.5838], ["O", "2i", 0.2485, 0.0152, 0.9561], ["O", "2i", 0.335, 0.8091, 0.2846], ["O", "2i", 0.3975, 0.6726, 0.6189]], "relaxed_in": "r²SCAN+U (U = 1.7 eV on Mn)", "starting_structure": "a calculated one from the Open Quantum Materials Database"}, "values": {"neel_temperature_K": null, "mean_field_temperature_K": 19, "curie_weiss_temperature_K": -18, "model_keeps_the_order": true, "magnon_bandwidth_meV": 2.5, "fastest_magnon_speed_km_per_s": 1.2, "mean_spins_with_what_they_induce_μB": {"Mn": 5.0}, "chief_couplings": [{"pair": "Mn–Mn", "distance_Å": 3.39, "neighbours": 1, "spins": "parallel", "J_meV": 0.7}, {"pair": "Mn–Mn", "distance_Å": 4.09, "neighbours": 1, "spins": "opposed", "J_meV": -1.89}, {"pair": "Mn–Mn", "distance_Å": 4.29, "neighbours": 1, "spins": "parallel", "J_meV": -0.66}, {"pair": "Mn–Mn", "distance_Å": 5.25, "neighbours": 2, "spins": "opposed", "J_meV": -0.26}, {"pair": "Mn–Mn", "distance_Å": 5.7, "neighbours": 1, "spins": "opposed", "J_meV": -1.34}, {"pair": "Mn–Mn", "distance_Å": 6.05, "neighbours": 1, "spins": "opposed", "J_meV": -1.01}]}, "ground_state": {"method": "r²SCAN+U", "program": "dft", "energy_above_hull_meV_per_atom": 56, "magnetic_order": "antiferromagnetic"}, "notes_on_the_results": {"notes": ["They are fitted to E = −Σ J e·e over pairs of unit vectors, so a positive J favours parallel spins. There are 7 couplings, out to 6.1 Å, which take in those of longer bonds. Of the couplings, 1 is too small to tell from none, and taken as none. The fit misses the energies by 0.21 meV per spin, where those energies span 5.0 meV per spin. So large a misfit could hide weak couplings that matter, so the results are rough.", "All of one atom's couplings add up to: Mn +4.80 meV. In such a sum each counts as positive where it favours this order. In the model, parallel spins lie 4.8 meV per spin above this order, with the structure held.", "This order isn't quite stable in the model, but cooling it in UppASD finds nothing that is lower by a thousandth of its energy.", "In a classical Monte Carlo (UppASD) it orders at 10.0 K, against 19 K in mean field. In one direction the order has next to no stiffness, so the Monte Carlo's figure depends much on the shape of the sample that was simulated, and isn't given as a value.", "The magnons are from linear spin-wave theory without anisotropy. The long waves' speed in the slowest direction couldn't be settled."]}, "run_times": {"this_property": ["r²SCAN+U single point, 23 runs (spin-polarised): from 7 s (32 atoms, 30 k-points) to 37 s (32 atoms, 36 k-points) on 16 vCPUs, summing to 7.1 min.", "UppASD, classical Heisenberg Monte Carlo temperature scan with the model's ground state and spin waves (4 spins and 14 couplings per cell, supercells of some thousands of spins): 29 s on 16 vCPUs (AMD EPYC).", "Together these used 2.0 vCPU-hours."]}}